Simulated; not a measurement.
{"formula": "HoRh", "space_group": "Pm-3m", "property": "relaxed structure and ground state", "method": {"name": "r²SCAN0", "program": "our DFT code", "in_general": "The crystal is relaxed with density functional theory in our DFT code, a plane-wave PAW code, using r²SCAN0, a hybrid of r²SCAN with a quarter of exact exchange, with spin. DFT starts from a learned potential's guess (PET-MAD or PET-OMat) where that lies near the starting structure, and from the starting structure too where the guess goes far. A few collinear magnetic orders are tried wherever a moment survives, and the relaxation keeps the starting symmetry unless such an order lowers it. All this is at 0 K, for perfectly ordered crystals, without zero-point energy, spin–orbit coupling, a Hubbard U or long-range dispersion forces. Here r²SCAN relaxes each crystal first and searches its magnetic orders. r²SCAN0 then relaxes it again on a coarser k-mesh, and its energy is corrected to the usual mesh by the change that r²SCAN shows between the two. In HSE06, where we tested it, that leaves an error of about 2 meV per atom in an insulator, and up to 20 in a metal. Where both functionals give a crystal no moments and a gap of over 0.15 eV, and r²SCAN shows that the coarser mesh displaces its structure, that is corrected in the same way.", "caveats": ["Holding 4f in the core can leave false steps in formation energy against La and Lu, which keep it in the valence. We haven't measured them in r²SCAN0. A frozen 4f shell overstates the lanthanides' contraction. In our r²SCAN tests against measured cells, insulators' volumes were typically 2% too large with Pr or Nd and 1 to 2% too small with Dy to Tm, against 0.5% too large with Y, La or Lu.", "In a magnetic alloy or element, r²SCAN0 has several states of the d orbitals, and one of lower symmetry may lie below this one. In our tests in HSE06 one did in four of eight such metals, by 0.04 to 0.21 eV per atom.", "Our PAW files hold the 4f electrons of Ho in the core, as those of a trivalent ion, so its 4f moments and levels are left out unless a method treats that shell by name."]}, "notes": ["Ho is calculated as trivalent, with its 4f electrons held in the core, so their moment and levels are left out. Its PAW file is pslibrary's, regenerated by Quantum ESPRESSO 7.5's atomic code with an added f projector that was set by agreement with VASP.", "Holding 4f in the core can leave false steps in formation energy against La and Lu, which keep it in the valence. We haven't measured them in r²SCAN0. A frozen 4f shell overstates the lanthanides' contraction. In our r²SCAN tests against measured cells, insulators' volumes were typically 2% too large with Pr or Nd and 1 to 2% too small with Dy to Tm, against 0.5% too large with Y, La or Lu.", "In a magnetic alloy or element, r²SCAN0 has several states of the d orbitals, and one of lower symmetry may lie below this one. In our tests in HSE06 one did in four of eight such metals, by 0.04 to 0.21 eV per atom.", "r²SCAN0 began from r²SCAN's result, and ran on a coarser k-mesh. Its energy is corrected to the usual mesh by the change that r²SCAN shows between the two, which in a metal leaves it uncertain by 5 to 20 meV per atom."], "structure": {"cell": {"a": 3.377}, "sites": [["Ho", "1a", 0, 0, 0], ["Rh", "1b", 0.5, 0.5, 0.5]], "relaxed_in": "r²SCAN0", "starting_structure": "a measured one from the Crystallography Open Database", "before_relaxation": {"space_group": "Pm-3m", "cell": {"a": 3.377}, "sites": [["Ho", "1a", 0, 0, 0], ["Rh", "1b", 0.5, 0.5, 0.5]]}}, "values": {"volume_Å3_per_atom": 19.25, "density_g_per_cm3": 11.55, "formation_energy_eV_per_atom": -1.18, "band_gap_eV": 0.0, "magnetic_order_without_4f_moments": "ferromagnetic", "net_spin_moment_without_4f_moments_μB_per_formula_unit": 0.15, "largest_atomic_spin_moment_without_4f_moments_μB": 0.44}, "measured": ["Measured at an unlisted temperature: a = 3.377 Å (Chamard-Bois et al., Solid State Communications 10, 685, 1972; COD 1523385). The relaxed volume is the same."], "notes_on_the_results": {"notes": ["Relaxed HoRh: space group Pm-3m, 2 atoms in the primitive cell, 19.25 Å³ per atom, 11.55 g/cm³", "Neighbours: Ho has 8 Rh at 2.92 Å and 6 Ho at 3.38 Å. Rh has 8 Ho at 2.92 Å and 6 Rh at 3.38 Å.", "Formation energy: −1.180 eV per atom, from hcp Ho (space group P6_3/mmc, with weak ferromagnetic 5d moments in r²SCAN0) and fcc Rh (space group Fm-3m).", "Magnetism: ferromagnetic, with a net moment of 0.15 μB per formula unit (μ₀M = 0.044 T). The moments within atomic spheres, whose radii are about 0.4 of each atom's shortest bond and so grow with it, are Ho −0.09, Rh 0.44 μB. Ho's 4f moment is left out, since its 4f electrons are held in the core. r²SCAN gives smaller moments or none. These came from a start with parallel high spins in r²SCAN0, which ended 5 meV per atom below its run from r²SCAN's state, before any atom moved. Opposed spins of that size weren't tried, so they may lie lower.", "r²SCAN had relaxed the crystal to 19.31 Å³ per atom.", "Band gap (r²SCAN0): none, so it is a metal."]}, "run_times": {"this_calculation": ["Our DFT code, r²SCAN single point, 10 runs (2 atoms): from 1 s (1,372 k-points, light settings) to 20 s (5,488 k-points, spin-polarised) on 4 vCPUs, summing to 76 s.", "Our DFT code, r²SCAN relaxation, 3 runs (2 atoms): from 10 s (5,488 k-points, 4 steps) to 40 s (2,916 k-points, spin-polarised, 5 steps) on 4 vCPUs, summing to 74 s.", "Our DFT code, r²SCAN0 single point, 3 runs (2 atoms, 1,024 k-points): from 36 s to 66 s (spin-polarised) on 16 vCPUs (AMD EPYC), summing to 2.7 min.", "Our DFT code, r²SCAN0 relaxation, 2 runs (2 atoms, 1,024 k-points, 4 steps): 92 s and 2.9 min (spin-polarised) on 16 vCPUs (AMD EPYC).", "Together these used 2.1 vCPU-hours."]}}